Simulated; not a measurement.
{"formula": "V6Rh5Pd", "space_group": "Pm", "property": "plasma frequency and Fermi velocity", "method": {"name": "r²SCAN", "program": "The DFT code and BoltzTraP2 26.3.1", "known_error": "In our tests on 28 metals, its plasma frequencies missed the measured ones by 13% in the median and were mostly too high, most of all in the magnets Fe and FeSn, at 1.7 and 2.6 times the measured."}, "notes": ["BoltzTraP2 interpolated the bands from 2648 irreducible k-points. The sums over the Fermi surface are at 300 K, without spin–orbit coupling. The plasma frequency is Drude's, unscreened. All electrons are taken to have one mean free path λ, which isn't calculated. Correlations that make electrons heavier are left out.", "These are the figures of the magnetic order that is given, and can change much with that order.", "The remaining notes are on the crystal's structure and ground state.", "r²SCAN can give a metal moments that are too large, or that the real one lacks, and can choose the wrong order."], "caution": "The crystal's structure or ground state is in some doubt; see the notes after the results.", "structure": {"cell": {"a": 4.504, "b": 5.529, "c": 6.573, "beta": 95.5}, "sites": [["V", "2c", 0, 0.2438, 0], ["V", "2c", 0.2817, 0.2484, 0.6841], ["V", "2c", 0.5664, 0.2497, 0.3815], ["Rh", "1a", 0.0658, 0, 0.3365], ["Rh", "1a", 0.499, 0, 0.0448], ["Rh", "1a", 0.7814, 0, 0.6893], ["Rh", "1b", 0.0666, 0.5, 0.332], ["Rh", "1b", 0.7864, 0.5, 0.6905], ["Pd", "1b", 0.5017, 0.5, 0.0399]], "relaxed_in": "r²SCAN", "starting_structure": "a calculated one from the Alexandria database"}, "values": {"plasma_frequency_eV": 2.69, "rms_fermi_velocity_1e5_m_per_s": 2.64, "resistivity_times_mean_free_path_1e-16_ohm_m2": 20.6, "lowest_plasma_frequency_eV": 1.63, "highest_plasma_frequency_eV": 3.5, "resistivity_times_mean_free_path_along_best_axis_1e-16_ohm_m2": 11.9, "resistivity_times_mean_free_path_along_worst_axis_1e-16_ohm_m2": 51.3, "spin_polarisation_of_current_percent": -6}, "ground_state": {"method": "r²SCAN", "program": "dft", "energy_above_hull_meV_per_atom": 31, "magnetic_order": "ferrimagnetic", "kind_of_order_is_decided_in_this_method": false}, "notes_on_the_results": {"notes": ["The plasma frequency is 3.50 eV along b, 2.61 at 2° from a and 1.63 at 2° from the normal to the ab plane, with a root mean square of 2.69.", "The resistivity times λ is 11.9 × 10⁻¹⁶ Ω m² along b, 23.7 along a and 51.3 normal to the ab plane, with a harmonic mean of 20.6.", "The mean plasma frequency is 1.85 eV for the majority spin and 1.96 eV for the minority spin, which add in squares. In these sums the two spins have 0.28 and 0.26 states per eV and atom, with root-mean-square velocities of 2.51 and 2.78 × 10⁵ m/s. With one relaxation time, the current's spin polarisation is 6%, in favour of the minority spin.", "The remaining notes are on the crystal's structure and ground state.", "The crystal's relaxation began in space group P2/m with 12 atoms in the primitive cell, and didn't keep that symmetry.", "Against the structure on which the magnetic orders were first compared, the lowest one's relaxation strains the crystal by up to 3.3% and shifts atoms by up to 0.28 Å."]}, "run_times": {"this_property": ["r²SCAN single point with band energies, 13 runs (12 atoms, 576 k-points, spin-polarised): from 77 s to 2.0 min (both of those: bands at 320 k-points) on 16 vCPUs (AMD EPYC), summing to 23 min.", "BoltzTraP2, band interpolation and Boltzmann transport, 4 runs (12 atoms): from 5 s (16 bands, 144 irreducible k-points) to 40 s (17 bands, 2,648 irreducible k-points) on 4 vCPUs (AMD EPYC), summing to 59 s.", "Together these used 6.1 vCPU-hours."]}}